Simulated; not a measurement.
{"formula": "RbCdRhBr6", "space_group": "P312", "property": "electric field gradients and quadrupole couplings", "method": {"name": "r²SCAN+rVV10", "program": "dft", "known_error": "In our tests on 74 crystals, 83 quadrupole couplings of various elements lay typically 10% from the measured ones, and within 25% four times in five, though small ones can be far off."}, "notes": ["The gradients are for atoms at rest. Vzz is the tensor's principal value of largest size. A coupling is the size of eQVzz/h, for the isotope's tabulated quadrupole moment Q (Stone, IAEA, INDC(NDS)-0833, 2021).", "The remaining notes are on the crystal's structure and ground state.", "In our tests on compounds of Rh, Ir, Pd, Pt or Au with oxygen or a halogen, the gap in r²SCAN+rVV10 was typically 30 to 50% narrower than HSE06's, which may itself be too wide."], "values": {"sites": {"Rb": {"Vzz_1e21_V_per_m2": -3.15, "asymmetry": 0.0, "isotope": "87Rb", "quadrupole_coupling_size_MHz": 10.2, "highest_NQR_line_MHz": 5.09}, "Cd": {"Vzz_1e21_V_per_m2": 2.56, "asymmetry": 0.0}, "Rh": {"Vzz_1e21_V_per_m2": 0.99, "asymmetry": 0.0}, "Br": {"Vzz_1e21_V_per_m2": 35.2, "asymmetry": 0.72, "Vzz_axis": "towards a neighbouring Rh", "isotope": "79Br", "quadrupole_coupling_size_MHz": 263, "highest_NQR_line_MHz": 142}}}, "structure": {"cell": {"a": 6.809, "c": 7.494}, "sites": [["Rb", "1a", 0, 0, 0], ["Cd", "1d", "1/3", "2/3", 0.5], ["Rh", "1f", "2/3", "1/3", 0.5], ["Br", "6l", 0.3775, 0.0302, 0.6954]], "relaxed_in": "r²SCAN+rVV10", "starting_structure": "a calculated one from the Alexandria database"}, "ground_state": {"method": "r²SCAN+rVV10", "program": "dft", "energy_above_hull_meV_per_atom": 60, "magnetic_order": "none"}, "notes_on_the_results": {"notes": ["By Löwdin's projections, Br's p orbital along the axis of Vzz holds 1.60 electrons, and the two across it 1.93 each on average. These counts move charge from anions to cations, so they compare only between sites with like neighbours, and to about 0.03 electron. In our tests such counts followed large changes of a gradient, but not always those of about 10%."]}, "run_times": {"this_property": ["r²SCAN+rVV10 single point with electric field gradients (9 atoms, 150 k-points): 31 s on 4 vCPUs (Intel Xeon).", "r²SCAN+rVV10 single point (9 atoms, 150 k-points): 43 s on 4 vCPUs (Intel Xeon).", "Together these used 4.9 vCPU-minutes."]}}